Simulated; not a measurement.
{"formula": "KNa2UBr6", "space_group": "R3", "property": "magnetic ground state among collinear orders", "method": {"name": "r²SCAN+U (U = 1 eV on uranium)", "program": "dft", "known_error": "On oxides and halides of Ce and uranium we have tested it on only two measured magnets, which are too few to give its error."}, "notes": ["The moments are spins alone, and a site's is that within a sphere whose radius is about 0.4 of its atom's shortest bond.", "The values with spin–orbit coupling rest on a further run, with no atom moved and the spins started along c. All the others leave it out. A small change in an actinide's spin doesn't show that the coupling matters little.", "The moments on uranium are the spins alone, without the orbital moment, which opposes the spin and is usually as large or larger. The real moments on uranium, and their order, may be quite different, or they may vanish.", "In our tests on UO₂, CeO₂ and CeF₃, the gap in r²SCAN+U was about 1 to 3 eV too narrow (against the measured gaps in Chen and Kaltsoyannis, J. Phys. Chem. C 126, 11426, 2022; Lukens et al., Chemical Science, 2023; and Itoh et al., Journal of Luminescence, 2009).", "With spin–orbit coupling a gap in r²SCAN+U is usually too narrow, so it needn't be nearer the real one than the gap without."], "caution": "Some of these results are doubtful; see the notes after them.", "values": {"magnetic_order": "ferromagnetic", "kind_of_order_is_decided_in_this_method": false, "net_moment_μB_per_formula_unit": 3.0, "magnetisation_T": 0.1, "site_moments_μB": {"U": 2.79}, "with_spin_orbit": {"sizes_of_spin_moments_μB": {"U": 2.69}, "net_spin_moment_μB_per_formula_unit": 2.9}, "without_it_on_the_same_k_points": {"sizes_of_spin_moments_μB": {"U": 2.79}, "net_spin_moment_μB_per_formula_unit": 3.0}, "list_of_orders": [{"order": "parallel spins", "energy_meV_per_magnetic_atom": 0}, {"order": "spins opposed in none of the U–U pairs at 7.61 Å and all at 8.16 Å", "energy_meV_per_magnetic_atom": 0.0}, {"order": "spins opposed in 2/3 of the U–U pairs at 7.61 Å and 1/3 at 8.16 Å", "energy_meV_per_magnetic_atom": 0.0}, {"order": "spins opposed in 2/3 of the U–U pairs at 7.61 Å and 2/3 at 8.16 Å", "energy_meV_per_magnetic_atom": 0.1}]}, "structure": {"cell": {"a": 7.606, "c": 20.628}, "sites": [["K", "3a", 0, 0, 0], ["Na", "3a", 0, 0, 0.1988], ["Na", "3a", 0, 0, 0.7102], ["U", "3a", 0, 0, 0.5154], ["Br", "9b", 0.0094, 0.3473, 0.7783], ["Br", "9b", 0.0661, 0.7138, 0.2745]], "relaxed_in": "r²SCAN+U (U = 1 eV on uranium)", "starting_structure": "a calculated one from the Alexandria database"}, "ground_state": {"method": "r²SCAN+U", "program": "dft", "energy_above_hull_meV_per_atom": 30}, "notes_on_the_results": {"notes": ["By their coarse meshes of k-points, the list's energies can be several meV off.", "The magnetic order is undecided, since the lowest states are too close to rank with confidence. One of them has opposed spins and no net moment, and the values are for another. The spins lie 7.6 Å or more apart and hardly couple, so they would be paramagnetic at all but the lowest temperatures.", "This is the lowest state found from five collinear starts. The list's distances and energies, per U, are from rougher runs with fewer k-points, on the structure relaxed from parallel spins. With the full k-points, and relaxed only where that promised a gain, the best other state lies within 0.1 meV per U of it. The list leaves out the state without moments, which lies at +2867.", "The electrons with a U may settle in several states, and this is the lowest that a search found in this cell. A run that starts from free atoms' orbitals, with high parallel spins, ends instead in a metal. That lies 73 meV per atom above the lowest state that a search of the orbitals finds, with both on a starting guess that a learned potential had relaxed and DFT hadn't."]}}